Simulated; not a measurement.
{"formula": "K2PI5", "space_group": "I4mm", "property": "refractive index and optical absorption", "method": {"name": "r²SCAN+rVV10 by independent particles, moved to HSE06's gap, without excitons, local fields, phonons or spin–orbit coupling", "program": "dft", "known_error": "In our tests on 54 crystals with direct gaps over 1.2 eV, it missed the refractive index measured below the gap by 3% on average, while Abbe numbers were about a quarter too high, and absorption near the edge was often only half the measured."}, "notes": ["The onsets share the error of HSE06's gap. In our tests on 150 semiconductors to which it gave 1 to 4 eV, HSE06 missed the measured gap by 0.3 eV on average, and was up to about 1 eV too narrow in ionic ones.", "Coordinates of k are in the reciprocal axes of the conventional cell.", "The remaining notes are on the crystal's structure and ground state.", "The gap of a halide in r²SCAN+rVV10 is typically 25 to 35% too narrow, by our tests.", "With spin–orbit coupling a gap in r²SCAN+rVV10 is usually too narrow, so it needn't be nearer the real one than the gap without."], "caution": "Some of these results are doubtful; see the notes after them.", "values": {"refractive_index_at_long_wavelengths": 2.28, "electronic_permittivity": 5.18, "refractive_index_at_589_nm": 2.62, "refractive_index_at_589_nm_by_polarisation": {"across c": 2.83, "along c": 2.15}, "birefringence_at_long_wavelengths": 0.393, "birefringence_at_589_nm": 0.673, "abbe_number": null, "onset_of_direct_absorption_at_1_per_μm_eV": 2.56, "onset_above_band_gap_eV": 0.17, "onset_of_direct_absorption_at_10_per_μm_eV": 2.61, "direct_absorption_at_589_nm_per_μm": 0, "efficiency_of_an_ideal_solar_cell_0.5_μm_thick_by_direct_absorption_percent": 10.5}, "structure": {"cell": {"a": 8.34, "c": 9.588}, "sites": [["K", "4b", 0, 0.5, 0], ["P", "2a", 0, 0, 0.2308], ["I", "2a", 0, 0, -0.0248], ["I", "8c", 0.2372, 0.2372, 0.2513]], "relaxed_in": "r²SCAN+rVV10", "starting_structure": "a guess, made by putting other elements into a known structure and scaling its cell"}, "ground_state": {"method": "r²SCAN+rVV10", "program": "dft", "energy_above_hull_meV_per_atom": 69, "magnetic_order": "none"}, "notes_on_the_results": {"notes": ["Every transition is moved up by 0.48 eV, which makes the least direct gap 2.56 eV, as in HSE06. The band gap in HSE06 is 2.39 eV, and without phonons nothing is absorbed between the two.", "The transition across r²SCAN+rVV10's least direct gap, at the zone-boundary point k = (0.5, 0, 0.5), is allowed: its Kane energy 2|p|²/m is 1.85 eV, as a mean over polarisations (2.7 across c and 0.10 along c).", "The polarisations' onsets lie close together: their spread, from where one reaches 1 per μm to where all do, is 0.03 eV.", "Up to 10 eV, the mean ε₂, smoothed by 0.1 eV, has peaks of 7.3 at 2.9 eV, 7.8 at 3.7 eV and 7.6 at 7.6 eV.", "The mean index rises by 0.7958 from 656 to 486 nm, for an Abbe number of 2.0, which doesn't count, since the crystal absorbs at or near those wavelengths.", "Sunlight (AM1.5G) offers 7.7 mA/cm² above the band gap of 2.39 eV, of which a film 500 nm thick on a mirror, with no reflection at its front, absorbs 5.5 by direct transitions. With only the radiative loss of a perfect absorber with that gap, a film's efficiency would be 10.5%.", "Spin–orbit coupling, which is left out, narrows the least direct gap by 0.17 eV, and may move the onsets by as much."]}, "run_times": {"this_property": ["HSE06 single point with band energies (8 atoms, 3×3×3 k-mesh, bands at 5 k-points): 56 s on 16 vCPUs (Intel Xeon).", "r²SCAN+rVV10 single point with independent-particle optics (8 atoms, 75 k-points, 110 bands, k·p interpolation between the k-points): 83 s on 4 vCPUs (Intel Xeon).", "r²SCAN+rVV10 single point with independent-particle optics (8 atoms, 75 k-points, 1 k-point for the optics, 19 empty bands): 50 s on 4 vCPUs (Intel Xeon).", "Together these used 24 vCPU-minutes."]}}